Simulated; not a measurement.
{"property": "formation energy and charge levels of a defect in a 2D semiconductor or insulator", "host": "monolayer MoS₂ (2H) under 4% biaxial tension", "formula": "MoS2", "defect": "F on a site of S", "symbol": "F_S", "series": ["Atoms on a site of S, in monolayer MoS₂ under 4% biaxial tension, with what is put in changing", "F_S in monolayer MoS₂, with the biaxial strain changing"], "method": "Plane-wave PAW DFT in our DFT code, on a free-standing monolayer that repeats only in its plane, with no symmetry and no vibrations. r²SCAN+rVV10 made 72 rough relaxations in a cell of 48 sites at one k-point, from different sites, remade bonds, random moves and net spins, and from the lowest neutral shapes among 120 relaxations in the learned potential PET-MAD and in another. r²SCAN+rVV10 relaxed the lowest few at each charge in the main cell of 108 sites at Γ, and HSE06, which has no dispersion here, relaxed the lowest few of those, and each charge's shape at the next. r²SCAN+rVV10 also tried HSE06's lowest. rev-vdW-DF2 relaxed only r²SCAN+rVV10's lowest, or failing that HSE06's. Each of these three functionals has its own lattice, which is strained and held. Forces were brought under 0.025 eV/Å. The charges from −2 to +2 were tried. The screened hybrid is a single point on HSE06's structure. It is r²SCAN with a share of exact exchange that follows the sheet's calculated screening, from 5% at short range to 100% at long range. Spin–orbit coupling is only in the values that name it, which are single points with any moment along the normal. Each listed charge's lowest state in the main cell was tested by our DFT code's search for lower electronic states. A charged cell is corrected to a lone defect by our own form of the dielectric-slab correction (after Komsa and others, Phys. Rev. X 4, 031044), with r²SCAN+rVV10's static polarisabilities and the far atoms' potentials.", "lab_check_and_known_error": "This kind missed its lab check for levels, sites and ionisation energies, and passed it for the type of doping. The levels were measured by tunnelling in Mo and W dichalcogenides on substrates, while these sheets are free, and are themselves uncertain by 0.1 to 0.35 eV. With spin–orbit shifts added, HSE06's one-electron levels missed 21 measured depths by 0.30 eV on average (14% of the gap, against a mark of 10%), mostly by being shallower, and ordered 87% of clearly different pairs rightly. Its charge transition levels missed 12 by 0.29 eV (15%), the screened hybrid's by 0.27 (14%), and both ordered only 55% rightly. HSE06 had the measured type of doping in 24 of 26 cases, and the site, shape or spin in 10 of 14, some of them measured on thicker crystals, and two hosts' ionisation energies missed by 3% on average. Before doubtful measurements were set aside those were 25 of 29, 10 of 15 and, for three hosts, 6%. No formation energy was checked against a measurement. In r²SCAN+rVV10, and mostly in Mo and W dichalcogenides, a cell about twice as large moved formation energies and levels by 0.02 eV on average (under 1% of the mean energy or gap), though a shallow carrier's can move by 0.2. In that functional VASP repeated 49 formation energies to 0.02 eV on average (0.7% of their mean size), and 99 levels to under 0.01 eV (0.3% of the gap). In 59 cases from across this kind, a search with three times the starts found an HSE06 state that was over 0.1 eV lower (4% of a typical gap) at 10 of 195 charges, by up to 0.85 eV, though at none in a Mo or W dichalcogenide.", "definitions": "A defect counts as named while its guests stay near their sites and no other atom leaves its own by most of a bond. Other defects of the same atoms, such as swaps, weren't searched in full. Charge transition levels are thermodynamic, between the lowest shapes and spins found at each charge, and include the weakly screened energy of charging a sheet in vacuum. Of the band gaps, only the screened hybrid's and G₀W₀'s have that energy too, so a level just beyond another method's edge (a negative depth) can be inside a free sheet's gap. The screened hybrid's depths can be a few tenths of an eV too large, as its gap is mostly wider than G₀W₀'s and lacks spin–orbit coupling. A substrate or a dielectric would narrow the gap, and make donors and acceptors shallower. A carrier spreads over the cell if its mean weight on the outer half of the atoms is over 60% of that on all. A charge that is only such a carrier isn't counted, and a method that doesn't hold a charge has no value for its levels. A defect that is positive at mid-gap acts as a donor, and one that is negative as an acceptor, while a neutral one may still be a deep trap. There two charges are given where a level lies within 0.1 eV, and a neutral defect's spread carrier counts as given up. The screening length is 2π times the in-plane polarisability. One-electron levels are Kohn–Sham eigenvalues above that method's valence band, aligned by the far atoms with no charge correction. They're among the ten bands on either side of the last filled one, less those that spread over the cell. Without spin or spin–orbit coupling each holds two electrons. HSE06's solid reservoirs have r²SCAN+rVV10's cells, which are scaled to its own minimum unless they hold layers, chains or molecules. In a limit that is rich in one of the host's elements, the monolayer sets the other's, and no further compound is considered. A method in which the monolayer is unstable against its elements has no such limits. Heights count from the bent sheet, and nearest atoms are in Å from the defect's middle, with z along the normal. Moments are Hirshfeld's. A small v is a vacancy.", "notes": ["At the charge +2, r²SCAN+rVV10 didn't hold a further hole at the defect.", "At the charge -1, HSE06 didn't hold a further electron at the defect.", "At the charge -2, r²SCAN+rVV10 didn't hold a further electron at the defect."], "host_values": {"lattice_constants_Å": {"HSE06": [3.276], "r²SCAN+rVV10": [3.299], "rev-vdW-DF2": [3.297]}, "bonds_in_HSE06_Å": {"Mo–S": [2.42]}, "band_gap_eV": {"HSE06": 1.29, "screened hybrid": 1.76, "r²SCAN+rVV10": 0.88, "rev-vdW-DF2": 0.9, "r²SCAN+rVV10 with spin–orbit coupling": 0.88}, "valence_band_from_the_vacuum_eV": {"HSE06": -6.16, "screened hybrid": -6.36, "r²SCAN+rVV10": -5.9, "rev-vdW-DF2": -5.94, "r²SCAN+rVV10 with spin–orbit coupling": -5.9}, "static_screening_length_in_r²SCAN+rVV10_Å": 46.4, "formation_energy_eV_per_formula_unit": {"HSE06": -2.77, "r²SCAN+rVV10": -2.63, "rev-vdW-DF2": -2.54}}, "formation_energy_when_neutral_eV": {"from F₂ gas and α-S": {"HSE06": -0.33, "r²SCAN+rVV10": -0.59, "rev-vdW-DF2": -0.33}, "on the two limits": "They are lower bounds, since a guest's own compounds with the host's elements may form first, which can raise them by several eV.", "Mo-rich, with F from F₂ gas": {"HSE06": -1.71, "r²SCAN+rVV10": -1.9, "rev-vdW-DF2": -1.6}, "S-rich, with F from F₂ gas": {"HSE06": -0.33, "r²SCAN+rVV10": -0.59, "rev-vdW-DF2": -0.33}}, "charge_with_the_Fermi_level_at_mid_gap": {"HSE06": "0", "screened hybrid": "0", "r²SCAN+rVV10": "0", "rev-vdW-DF2": "+1 or 0"}, "charges_stable_within_the_gap": {"HSE06": [1, 0], "screened hybrid": [1, 0]}, "charge_transition_levels": [{"transition": "(+1/0)", "from_the_vacuum_eV": {"HSE06": -5.68, "screened hybrid": -5.6, "r²SCAN+rVV10": -5.61, "rev-vdW-DF2": -5.55, "r²SCAN+rVV10 with spin–orbit coupling": -5.61}, "above_the_valence_band_eV": {"HSE06": 0.47, "screened hybrid": 0.77, "r²SCAN+rVV10": 0.29, "rev-vdW-DF2": 0.39, "r²SCAN+rVV10 with spin–orbit coupling": 0.29}, "below_the_conduction_band_eV": {"HSE06": 0.82, "screened hybrid": 0.99, "r²SCAN+rVV10": 0.59, "rev-vdW-DF2": 0.51, "r²SCAN+rVV10 with spin–orbit coupling": 0.59}}], "agreement_of_the_methods": "HSE06, r²SCAN+rVV10 and rev-vdW-DF2 agree on the sign of the formation energy from the elements, and span 0.26 eV, or 44% of the largest. HSE06, screened hybrid, r²SCAN+rVV10 and rev-vdW-DF2 agree on its charge at mid-gap, though a level lies close to there. From the vacuum, the 4 functionals' (+1/0) levels span 0.13 eV, or 10% of HSE06's gap.", "states": [{"charge": 1, "method": "HSE06", "net_spin_μB": 0, "structure": "One F lies 0.30 Å inwards from a site of S, with 3 Mo at 2.25 Å.", "Bader_charges_e": ["F -0.73"], "one_electron_levels_in_the_gap_eV": {"HSE06": [], "r²SCAN+rVV10 with spin–orbit coupling": []}, "charge_correction_eV": 0.69, "nearest_atoms": ["F 0.00 0.00 1.19", "Mo 0.00 -1.89 -0.02", "Mo 1.63 0.94 -0.02", "Mo -1.64 0.95 -0.02", "S 0.00 0.00 -1.52", "S 1.63 2.81 1.49", "S -1.62 -2.81 1.49", "S -1.63 2.81 1.49", "S 1.62 -2.81 1.49", "S 3.25 0.01 1.49", "S -3.25 0.01 1.49"]}, {"charge": 0, "method": "HSE06", "net_spin_μB": 1, "structure": "One F lies 0.20 Å inwards and 0.39 Å sideways from a site of S, with 2 Mo at 2.15 Å. From it, that site's other neighbours are 1 Mo at 2.82 Å.", "largest_moments_μB": ["Mo 0.90"], "Bader_charges_e": ["F -0.74"], "one_electron_levels_in_the_gap_eV": {"HSE06": ["0.04: up, filled, 65% on Mo, 30% on S, 6% on F"], "r²SCAN+rVV10 with spin–orbit coupling": ["0.23: filled"]}, "nearest_atoms": ["F 0.00 0.00 1.30", "Mo 1.32 1.11 0.02", "Mo -0.30 -1.70 0.02", "Mo -2.09 1.21 -0.16", "S -0.36 0.20 -1.47", "S 2.96 0.18 1.51", "S 1.32 -2.65 1.51", "S 1.28 3.00 1.52", "S -1.95 -2.61 1.52", "S -3.59 0.22 1.45", "S -1.99 3.00 1.45", "Mo 2.94 -1.70 -0.02"]}], "run_times": ["r²SCAN+rVV10 single point in our DFT code (48 atoms): 20 s on 4 vCPUs (AMD EPYC).", "r²SCAN+rVV10 rough relaxations of the search, up to eight in turn, in our DFT code, 19 runs (48 atoms): 39 to 1,315 s each on 4 vCPUs (AMD EPYC 9755).", "relaxations with a learned potential, and not DFT (48 atoms): 5 s on one shared H100.", "relaxations with the learned potential PET-MAD, and not DFT (48 atoms): 162 s on 16 vCPUs (AMD EPYC).", "r²SCAN+rVV10 single point in our DFT code, 4 runs (108 atoms): 31 to 154 s each on 16 vCPUs (AMD EPYC, AMD EPYC 9755, Intel Xeon 6975P-C).", "r²SCAN+rVV10 relaxation in our DFT code, 9 runs (108 atoms): 78 to 417 s each on 16 vCPUs (AMD EPYC 9755, Intel Xeon 6975P-C).", "HSE06 single point in our DFT code (108 atoms): 15 s on one H200.", "HSE06 relaxation in our DFT code, 8 runs (108 atoms): 13 to 29 s each on one H100.", "HSE06 search for a lower electronic state in our DFT code, 2 runs (108 atoms): 43 to 56 s each on one H100.", "r²SCAN+rVV10 search for a lower electronic state in our DFT code, 2 runs (108 atoms): 432 to 574 s each on 16 vCPUs (AMD EPYC 9755, Intel Xeon 6975P-C).", "screened hybrid single point in our DFT code (108 atoms): 25 s on one H200.", "screened hybrid single point with a search for a lower electronic state in our DFT code, 2 runs (108 atoms): 38 to 97 s each on one H100.", "rev-vdW-DF2 single point in our DFT code (108 atoms): 54 s on 16 vCPUs (Intel Xeon).", "rev-vdW-DF2 relaxation with a search for a lower electronic state in our DFT code, 2 runs (108 atoms): 102 to 335 s each on 16 vCPUs (AMD EPYC 9755).", "r²SCAN+rVV10 spin–orbit single point in our DFT code (108 atoms): 10 s on one H200.", "r²SCAN+rVV10 spin–orbit single point with a search for a lower electronic state in our DFT code, 2 runs (108 atoms): 19 to 42 s each on one H100."]}